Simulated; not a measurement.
{"series": "Core levels after adsorption of compounds of Al on bare C54-TiSi₂(001)", "what_changes": "the ligands", "about": "These values are gathered from the members' own records, and the series may have further members that aren't given here. A pair of members is compared in the methods that have both. The methods disagree on it if two put it in opposite orders, each by more than any stated margin, and it's otherwise too close to tell if one is within that margin. Signs are counted likewise. A percentage is null where the mean size is within the margin. Agreement between methods doesn't show that they're right.", "quantities": [{"quantity": "Al 2p3/2 binding energy from the Fermi level, in eV", "methods_and_checks": ["Plane-wave PAW DFT in VASP 6.6.1, as the difference of total energies with and without a core hole, corrected on a surface for the hole's periodic images. Each functional takes the same structure, which r²SCAN+rVV10 in our DFT code relaxed, mostly from a learned potential's proposal. Each element's binding energies are tied to one measured line, so the functionals' agreement on their size shows little, and it's their changes between members that test them. The runs have a frozen core, and on our test molecules r²SCAN's 2p shifts of Al, Si, P and S were on average 6 to 7% larger than all-electron PySCF's, by up to 0.6 eV, and some metals' were off by as large a share or more. A small shift whose initial- and final-state parts nearly cancel can be off by a larger one. A member with unlike atoms of an element gives the sort that its note names. Unless the quantity names an element, that atom can be of another element from one member to the next, as the one that binds comes first. Outside metals each face has its own zero, its vacuum level, so a change of binding energy between faces includes that of their potentials, and spectra wouldn't show it as it stands. Members can differ in their site and coverage, and their own records have the known errors."], "members": [{"member": "AlCl3", "note": "2p3/2 of Al in AlCl3, bonded to 3 Cl, and to 2 Si and 2 Ti of the surface; its sort is unchecked against measurements", "r²SCAN": 74.37, "RPBE": 74.28, "PBEsol": 74.23}, {"member": "AlMe2Cl", "note": "2p3/2 of Al in AlMe2Cl, bonded to 2 C and Cl, and to Si and Ti of the surface; its sort is unchecked against measurements", "r²SCAN": 73.39, "RPBE": 73.36, "PBEsol": 73.31}, {"member": "AlMe3", "note": "2p3/2 of Al in AlMe3, bonded to 3 C, and to Si and 2 Ti of the surface; its sort is unchecked against measurements", "r²SCAN": 73.52, "RPBE": 73.48, "PBEsol": 73.43}, {"member": "AlMe2(OiPr)", "note": "2p3/2 of Al in AlMe2(OiPr), bonded to O and 2 C, and to Si and 2 Ti of the surface; its sort is unchecked against measurements", "r²SCAN": 73.73, "RPBE": 73.69, "PBEsol": 73.62}, {"member": "AlEt3", "note": "2p3/2 of Al in AlEt3, bonded to 3 C, and to Si and Ti of the surface; its sort is unchecked against measurements", "r²SCAN": 72.39, "RPBE": 72.4, "PBEsol": 72.35}], "agreement": {"margin": 0.1, "all methods": {"on_each_member's_sign": {"agree": 5, "disagree": 0}, "on_each_pair's_order": {"agree": 10, "disagree": 0}}, "RPBE against r²SCAN": {"on_each_member's_sign": {"agree": 5, "disagree": 0}, "on_each_pair's_order": {"agree": 10, "disagree": 0}, "mean_difference": -0.038, "mean_absolute_difference_as_percent_of_the_mean_size": 0.1, "mean_absolute_difference_in_changes_between_members_as_percent_of_their_mean_size": 4.9}, "PBEsol against r²SCAN": {"on_each_member's_sign": {"agree": 5, "disagree": 0}, "on_each_pair's_order": {"agree": 10, "disagree": 0}, "mean_difference": -0.092, "mean_absolute_difference_as_percent_of_the_mean_size": 0.1, "mean_absolute_difference_in_changes_between_members_as_percent_of_their_mean_size": 5.3}}}, {"quantity": "shift of the named atom's line from the free molecule's, in eV", "methods_and_checks": ["Plane-wave PAW DFT in VASP 6.6.1, as the difference of total energies with and without a core hole, corrected on a surface for the hole's periodic images. Each functional takes the same structure, which r²SCAN+rVV10 in our DFT code relaxed, mostly from a learned potential's proposal. Each element's binding energies are tied to one measured line, so the functionals' agreement on their size shows little, and it's their changes between members that test them. The runs have a frozen core, and on our test molecules r²SCAN's 2p shifts of Al, Si, P and S were on average 6 to 7% larger than all-electron PySCF's, by up to 0.6 eV, and some metals' were off by as large a share or more. A small shift whose initial- and final-state parts nearly cancel can be off by a larger one. A member with unlike atoms of an element gives the sort that its note names. Unless the quantity names an element, that atom can be of another element from one member to the next, as the one that binds comes first. Outside metals each face has its own zero, its vacuum level, so a change of binding energy between faces includes that of their potentials, and spectra wouldn't show it as it stands. Members can differ in their site and coverage, and their own records have the known errors."], "members": [{"member": "AlCl3", "note": "2p3/2 of Al in AlCl3, bonded to 3 Cl, and to 2 Si and 2 Ti of the surface; counted from free AlCl3's Al bonded to 3 Cl; its sort is unchecked against measurements", "r²SCAN": -4.51, "RPBE": -4.45, "PBEsol": -4.34}, {"member": "AlMe2Cl", "note": "2p3/2 of Al in AlMe2Cl, bonded to 2 C and Cl, and to Si and Ti of the surface; counted from free AlMe2Cl's Al bonded to 2 C and Cl; its sort is unchecked against measurements", "r²SCAN": -3.3, "RPBE": -3.31, "PBEsol": -3.21}, {"member": "AlMe3", "note": "2p3/2 of Al in AlMe3, bonded to 3 C, and to Si and 2 Ti of the surface; counted from free AlMe3's Al bonded to 3 C; its sort is unchecked against measurements", "r²SCAN": -2.06, "RPBE": -2.14, "PBEsol": -2.05}, {"member": "AlMe2(OiPr)", "note": "2p3/2 of Al in AlMe2(OiPr), bonded to O and 2 C, and to Si and 2 Ti of the surface; counted from free AlMe2(OiPr)'s Al bonded to O and 2 C; its sort is unchecked against measurements", "r²SCAN": -1.94, "RPBE": -2.0, "PBEsol": -1.91}, {"member": "AlEt3", "note": "2p3/2 of Al in AlEt3, bonded to 3 C, and to Si and Ti of the surface; counted from free AlEt3's Al bonded to 3 C; its sort is unchecked against measurements", "r²SCAN": -2.75, "RPBE": -2.78, "PBEsol": -2.68}], "agreement": {"margin": 0.1, "all methods": {"on_each_member's_sign": {"agree": 5, "disagree": 0}, "on_each_pair's_order": {"agree": 10, "disagree": 0}}, "RPBE against r²SCAN": {"on_each_member's_sign": {"agree": 5, "disagree": 0}, "on_each_pair's_order": {"agree": 10, "disagree": 0}, "mean_difference": -0.024, "mean_absolute_difference_as_percent_of_the_mean_size": 1.6, "mean_absolute_difference_in_changes_between_members_as_percent_of_their_mean_size": 5.2}, "PBEsol against r²SCAN": {"on_each_member's_sign": {"agree": 5, "disagree": 0}, "on_each_pair's_order": {"agree": 10, "disagree": 0}, "mean_difference": 0.074, "mean_absolute_difference_as_percent_of_the_mean_size": 2.5, "mean_absolute_difference_in_changes_between_members_as_percent_of_their_mean_size": 6.0}}}, {"quantity": "Cl 2p3/2 binding energy from the Fermi level, in eV", "methods_and_checks": ["Plane-wave PAW DFT in VASP 6.6.1, as the difference of total energies with and without a core hole, corrected on a surface for the hole's periodic images. Each functional takes the same structure, which r²SCAN+rVV10 in our DFT code relaxed, mostly from a learned potential's proposal. Each element's binding energies are tied to one measured line, so the functionals' agreement on their size shows little, and it's their changes between members that test them. The runs have a frozen core, and on our test molecules r²SCAN's 2p shifts of Al, Si, P and S were on average 6 to 7% larger than all-electron PySCF's, by up to 0.6 eV, and some metals' were off by as large a share or more. A small shift whose initial- and final-state parts nearly cancel can be off by a larger one. A member with unlike atoms of an element gives the sort that its note names. Unless the quantity names an element, that atom can be of another element from one member to the next, as the one that binds comes first. Outside metals each face has its own zero, its vacuum level, so a change of binding energy between faces includes that of their potentials, and spectra wouldn't show it as it stands. Members can differ in their site and coverage, and their own records have the known errors."], "members": [{"member": "AlCl3", "note": "2p3/2 of Cl in AlCl3, bonded to Al, and to Ti of the surface; its sort is unchecked against measurements", "r²SCAN": 199.28, "RPBE": 199.25, "PBEsol": 199.3}, {"member": "AlMe2Cl", "note": "2p3/2 of Cl in AlMe2Cl, bonded to Al, and to Ti of the surface; its sort is unchecked against measurements", "r²SCAN": 199.44, "RPBE": 199.4, "PBEsol": 199.43}], "agreement": {"margin": 0.1, "all methods": {"on_each_member's_sign": {"agree": 2, "disagree": 0}, "on_each_pair's_order": {"agree": 1, "disagree": 0}}, "RPBE against r²SCAN": {"on_each_member's_sign": {"agree": 2, "disagree": 0}, "on_each_pair's_order": {"agree": 1, "disagree": 0}, "mean_difference": -0.035, "mean_absolute_difference_as_percent_of_the_mean_size": 0.0, "mean_absolute_difference_in_changes_between_members_as_percent_of_their_mean_size": 6.2}, "PBEsol against r²SCAN": {"on_each_member's_sign": {"agree": 2, "disagree": 0}, "on_each_pair's_order": {"agree": 1, "disagree": 0}, "mean_difference": 0.005, "mean_absolute_difference_as_percent_of_the_mean_size": 0.0, "mean_absolute_difference_in_changes_between_members_as_percent_of_their_mean_size": 18.8}}}, {"quantity": "shift from the substrate's own line, of a surface atom that the species has changed, in eV", "methods_and_checks": ["Plane-wave PAW DFT in VASP 6.6.1, as the difference of total energies with and without a core hole, corrected on a surface for the hole's periodic images. Each functional takes the same structure, which r²SCAN+rVV10 in our DFT code relaxed, mostly from a learned potential's proposal. Each element's binding energies are tied to one measured line, so the functionals' agreement on their size shows little, and it's their changes between members that test them. The runs have a frozen core, and on our test molecules r²SCAN's 2p shifts of Al, Si, P and S were on average 6 to 7% larger than all-electron PySCF's, by up to 0.6 eV, and some metals' were off by as large a share or more. A small shift whose initial- and final-state parts nearly cancel can be off by a larger one. A member with unlike atoms of an element gives the sort that its note names. Unless the quantity names an element, that atom can be of another element from one member to the next, as the one that binds comes first. Outside metals each face has its own zero, its vacuum level, so a change of binding energy between faces includes that of their potentials, and spectra wouldn't show it as it stands. Members can differ in their site and coverage, and their own records have the known errors."], "members": [{"member": "AlCl3", "note": "2p3/2 of surface Ti bonded to 7 Si, and to Cl and Al of the species; its sort is unchecked against measurements", "r²SCAN": 0.64, "RPBE": 0.58, "PBEsol": 0.59}, {"member": "AlMe2Cl", "note": "2p3/2 of surface Ti bonded to H and 7 Si, and to C and Al of the species; its sort is unchecked against measurements", "r²SCAN": 0.72, "RPBE": 0.65, "PBEsol": 0.65}, {"member": "AlMe3", "note": "2p3/2 of surface Ti bonded to 7 Si, and to C of the species; its sort is unchecked against measurements", "r²SCAN": 0.74, "RPBE": 0.67, "PBEsol": 0.67}, {"member": "AlMe2(OiPr)", "note": "2p3/2 of surface Ti bonded to 7 Si, and to O of the species; its sort is unchecked against measurements", "r²SCAN": 0.82, "RPBE": 0.75, "PBEsol": 0.75}, {"member": "AlEt3", "note": "2p3/2 of surface Ti bonded to H and 8 Si, and to C and Al of the species; its sort is unchecked against measurements", "r²SCAN": 0.72, "RPBE": 0.65, "PBEsol": 0.66}], "agreement": {"margin": 0.1, "all methods": {"on_each_member's_sign": {"agree": 5, "disagree": 0}, "on_each_pair's_order": {"agree": 1, "disagree": 0, "too_close_to_tell": 9}}, "RPBE against r²SCAN": {"on_each_member's_sign": {"agree": 5, "disagree": 0}, "on_each_pair's_order": {"agree": 1, "disagree": 0, "too_close_to_tell": 9}, "mean_difference": -0.068, "mean_absolute_difference_as_percent_of_the_mean_size": 9.3, "mean_absolute_difference_in_changes_between_members_as_percent_of_their_mean_size": null}, "PBEsol against r²SCAN": {"on_each_member's_sign": {"agree": 5, "disagree": 0}, "on_each_pair's_order": {"agree": 1, "disagree": 0, "too_close_to_tell": 9}, "mean_difference": -0.064, "mean_absolute_difference_as_percent_of_the_mean_size": 8.8, "mean_absolute_difference_in_changes_between_members_as_percent_of_their_mean_size": null}}}, {"quantity": "C 1s binding energy from the Fermi level, in eV", "methods_and_checks": ["Plane-wave PAW DFT in VASP 6.6.1, as the difference of total energies with and without a core hole, corrected on a surface for the hole's periodic images. Each functional takes the same structure, which r²SCAN+rVV10 in our DFT code relaxed, mostly from a learned potential's proposal. Each element's binding energies are tied to one measured line, so the functionals' agreement on their size shows little, and it's their changes between members that test them. The runs have a frozen core, and on our test molecules r²SCAN's 2p shifts of Al, Si, P and S were on average 6 to 7% larger than all-electron PySCF's, by up to 0.6 eV, and some metals' were off by as large a share or more. A small shift whose initial- and final-state parts nearly cancel can be off by a larger one. A member with unlike atoms of an element gives the sort that its note names. Unless the quantity names an element, that atom can be of another element from one member to the next, as the one that binds comes first. Outside metals each face has its own zero, its vacuum level, so a change of binding energy between faces includes that of their potentials, and spectra wouldn't show it as it stands. Members can differ in their site and coverage, and their own records have the known errors."], "members": [{"member": "AlMe2Cl", "note": "1s of C in AlMe2Cl, bonded to 3 H and Al, and to Ti of the surface; its sort is unchecked against measurements", "r²SCAN": 284.15, "RPBE": 284.14, "PBEsol": 284.18}, {"member": "AlMe3", "note": "1s of C in AlMe3, bonded to 3 H and Al, and to Ti of the surface; its sort is unchecked against measurements", "r²SCAN": 284.1, "RPBE": 284.1, "PBEsol": 284.16}, {"member": "AlMe2(OiPr)", "note": "1s of C in AlMe2(OiPr), bonded to 3 H and Al, and to Ti of the surface; its sort is unchecked against measurements", "r²SCAN": 284.07, "RPBE": 284.07, "PBEsol": 284.12}, {"member": "AlEt3", "note": "1s of C in AlEt3, bonded to 2 H, C and Al, and to Ti of the surface; its sort is unchecked against measurements", "r²SCAN": 284.07, "RPBE": 284.06, "PBEsol": 284.13}], "agreement": {"margin": 0.1, "all methods": {"on_each_member's_sign": {"agree": 4, "disagree": 0}, "on_each_pair's_order": {"agree": 0, "disagree": 0, "too_close_to_tell": 6}}, "RPBE against r²SCAN": {"on_each_member's_sign": {"agree": 4, "disagree": 0}, "on_each_pair's_order": {"agree": 0, "disagree": 0, "too_close_to_tell": 6}, "mean_difference": -0.005, "mean_absolute_difference_as_percent_of_the_mean_size": 0.0, "mean_absolute_difference_in_changes_between_members_as_percent_of_their_mean_size": null}, "PBEsol against r²SCAN": {"on_each_member's_sign": {"agree": 4, "disagree": 0}, "on_each_pair's_order": {"agree": 0, "disagree": 0, "too_close_to_tell": 6}, "mean_difference": 0.05, "mean_absolute_difference_as_percent_of_the_mean_size": 0.0, "mean_absolute_difference_in_changes_between_members_as_percent_of_their_mean_size": null}}}]}